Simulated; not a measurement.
{"formula": "CaPd8Al4", "space_group": "I4/mmm", "property": "Bader charges", "method": {"name": "r²SCAN, with Bader's analysis of the density", "program": "our DFT code", "known_error": "In our tests on over 100 crystals, our DFT code's and VASP's mean charges of an element differed by 0.01 e in the median, and by about 0.3 e at most, in perchlorates, where our DFT code's match a calculation with all the electrons."}, "notes": ["Sites are numbered by element in the order of the structure's list, and are given only where an element's atoms differ by 0.05 e or more.", "A Bader charge is not an oxidation state: in a salt it's usually smaller, and in an alloy it also counts how the atoms share the space.", "Our own script averages the atoms' charges, and gives any maximum of the density on a bond between two like atoms of a non-metal or metalloid to those atoms.", "Electrons between the atoms, as in an electride, count as an atom's unless the density has a maximum there."], "structure": {"cell": {"a": 8.742, "c": 5.332}, "sites": [["Ca", "2a", 0, 0, 0], ["Pd", "8i", 0.3386, 0, 0], ["Pd", "8j", 0.2769, 0.5, 0], ["Al", "8f", 0.25, 0.25, 0.25]], "relaxed_in": "r²SCAN", "starting_structure": "a calculated one from the Alexandria database"}, "values": {"mean_charges_e": {"Ca": 1.43, "Pd": -1.05, "Al": 1.74}, "charges_of_unlike_sites_e": {"Pd1": -0.89, "Pd2": -1.21}, "mean_basin_volumes_Å3": {"Ca": 12.6, "Pd": 20.4, "Al": 7.0}}, "ground_state": {"method": "r²SCAN", "program": "our DFT code", "energy_above_hull_meV_per_atom": 61, "magnetic_order": "none"}, "run_times": {"this_property": ["Our DFT code, r²SCAN single point with Bader charges (13 atoms, 500 k-points): 61 s on 4 vCPUs (Intel Xeon)."]}}